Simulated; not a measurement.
{"formula": "SeO2", "space_group": "Pmc2_1", "property": "Bader charges", "method": {"name": "r²SCAN+rVV10, with Bader's analysis of the density", "program": "our DFT code", "known_error": "In our tests on over 100 crystals, our DFT code's and VASP's mean charges of an element differed by 0.01 e in the median, and by about 0.3 e at most, in perchlorates, where our DFT code's match a calculation with all the electrons."}, "notes": ["Sites are numbered by element in the order of the structure's list, and are given only where an element's atoms differ by 0.05 e or more.", "A Bader charge is not an oxidation state: in a salt it's usually smaller, and in an alloy it also counts how the atoms share the space.", "Our own script averages the atoms' charges, and gives any maximum of the density on a bond between two like atoms of a non-metal or metalloid to those atoms.", "The remaining notes are on the crystal's structure and ground state.", "The gap in r²SCAN+rVV10 is typically 20 to 30% too narrow, by our tests."], "values": {"mean_charges_e": {"Se": 2.1, "O": -1.05}, "charges_of_unlike_sites_e": {"O1": -1.08, "O2": -1.08, "O3": -1.09, "O4": -1.07, "O5": -1.02, "O6": -1.02}, "mean_basin_volumes_Å3": {"Se": 14.0, "O": 13.8}}, "structure": {"cell": {"a": 5.081, "b": 4.496, "c": 14.602}, "sites": [["Se", "2a", 0, 0.0252, 0], ["Se", "2a", 0, 0.4576, 0.2522], ["Se", "2b", 0.5, 0.1651, 0.6892], ["Se", "2b", 0.5, 0.4123, 0.9418], ["O", "2a", 0, 0.1024, 0.2321], ["O", "2a", 0, 0.3264, 0.474], ["O", "2b", 0.5, 0.0254, 0.5864], ["O", "2b", 0.5, 0.4428, 0.3397], ["O", "4c", 0.249, 0.4409, 0.669], ["O", "4c", 0.2502, 0.1366, 0.9195]], "relaxed_in": "r²SCAN+rVV10", "starting_structure": "a calculated one from the Materials Project"}, "ground_state": {"method": "r²SCAN+rVV10", "program": "our DFT code", "energy_above_hull_meV_per_atom": 0, "magnetic_order": "none"}, "run_times": {"this_property": ["Our DFT code, r²SCAN+rVV10 single point with Bader charges (24 atoms, 120 k-points): 18 s on 16 vCPUs (Intel Xeon)."]}}